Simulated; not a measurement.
{"material": "amorphous SiO₂/largely crystalline HfO₂ with an oxide layer of Li", "family": "dipole layers between amorphous silica and largely crystalline hafnia", "design": {"dopant": "Li", "codopant": null, "share": 50}, "added_cations_1e14_per_cm2": {"Li": 7.26}, "method": "Learned potentials made this structure. NEP89 quenched the two films, and PET-MAD relaxed them, and then, with every mass set to 25 u, melted the middle of the stack at 5000 K, held it at 3200 K for 4.5 ps, cooled it to 1400 K in 9 ps and then to 100 K, and relaxed it. r²SCAN at 500 eV (PAW, Γ point, dipole correction) then relaxed it for up to 12 steps, towards 0.12 eV/Å. Atoms tagged 0 stayed where the potentials put them, and those tagged 2 moved as one body. The undoped stacks' and crystalline oxides' values were calculated beforehand in the DFT code, with the same PAW files. A threshold shift is the vacuum step of a blank, which is the same stack with a layer of HfO₂, less this stack's.", "check_against_measurements": "This method missed its check: for six elements, differences between mean shifts were 0.32 V off, where 0.25 was allowed and predicting no change gives 0.44. That supports a large change's direction, and not its size. The other quantities are unchecked. No measured shift was compared for Li.", "limits": "There is no silicon channel, gate metal or fixed charge, and the layer was put at the interface by hand. The potentials have no explicit long-range electrostatics. PET-MAD's energies favour large dipoles more than r²SCAN's do, so it probably exaggerates differences between layers. The slab's free faces can set its gap. The melt's height is fixed by an assumed volume for each oxide, which the added thickness mostly repeats.", "note": "This is one small glass. Its step scatters from glass to glass by 0.6 to 1.2 V, depending on the layer, so only the mean of many is a prediction. A state's shares are as the DFT code divides it among the atoms, and another division would give other shares.", "zero_of_the_shifts": "The blank only adds HfO₂ to HfO₂, which should shift nothing, yet its vacuum step lies 0.26 ± 0.05 V from that of the stack with no layer, for an unknown cause. So the zero of these shifts is unsure by about that much, and those from the blank were mostly more negative than the measured ones.", "threshold_shift_of_all_cells_V": {"mean": -0.852, "standard_error": 0.079, "cells": 126, "mean_from_the_stack_with_no_layer": -0.586}, "r2SCAN": {"vacuum_step_hafnia_less_silica_eV": -0.735, "slab_gap_eV": 4.068, "highest_filled_state_shares": {"O": 0.92, "Si": 0.0, "Hf": 0.05, "Li": 0.02}, "lowest_empty_state_shares": {"O": 0.39, "Si": 0.0, "Hf": 0.61, "Li": 0.0}, "threshold_shift_V": -0.888, "largest_force_left_eV_per_angstrom": 0.098, "dopants": {"Li": {"effective_coordination_number": 2.97, "oxygen_bond_angstrom": 1.972, "share_of_its_oxygens_on_Si": 0.59, "share_of_its_oxygens_on_Hf": 0.55}}, "Si_O_Si_bridges": 43, "oxygens_on_one_Si": 10, "O_O_bonds": 0}, "structure_from_the_learned_potentials": {"cell_angstrom": [10.5, 10.5, 27.0], "elements": "O Si O Si O O O Si Si Si Si O O O O O O O Si O O O O O O O O Si Si O O O Si Si Si Si O O O O O Si O Si Si O O Si O O O Si Si Si O O Si O O O O O O O O O O Si Si O O Si O O O O Hf O Hf O Hf O O O O O O O Hf O O O O Hf O Hf Hf Hf Hf Hf O O O O O O O O Hf Hf O O O O O O O O Hf Hf O O Hf O Hf O O Hf O Hf O Hf O O Hf O Hf O Hf Hf O Hf O O Li Li Li O Li O Li Li Li Li O O", "tags": "111000110111011110001100110111010010110011110001111000000001000001000001122112111111121221121221221122221211112111222112122222222112112122121122111111111111", "positions_angstrom": [[8.704, 5.204, 12.601], [3.928, 0.575, 10.28], [6.164, 2.886, 9.232], [8.991, 2.382, 6.32], [5.299, 9.043, 7.219], [9.316, 6.219, 5.234], [1.834, 2.284, 13.189], [6.983, 0.513, 11.4], [4.609, 7.704, 7.802], [1.859, 6.747, 12.628], [6.072, 2.909, 12.871], [0.787, 1.667, 10.652], [9.418, 9.768, 7.582], [10.007, 0.922, 12.649], [6.961, 5.383, 9.515], [4.382, 8.566, 12.04], [4.382, 4.893, 9.688], [3.86, 3.095, 8.108], [1.38, 1.75, 6.679], [6.755, 5.609, 5.227], [9.54, 2.799, 14.772], [4.455, 7.645, 9.454], [10.026, 8.776, 5.233], [5.055, 3.831, 5.968], [6.096, 3.941, 11.59], [7.947, 1.3, 10.297], [8.08, 2.36, 7.674], [4.496, 7.203, 11.077], [9.916, 5.101, 11.531], [0.547, 6.2, 11.869], [10.437, 7.407, 7.432], [6.928, 1.547, 12.673], [5.292, 5.45, 5.9], [2.692, 6.386, 6.251], [1.847, 2.313, 9.656], [8.342, 5.941, 8.86], [5.911, 6.728, 11.575], [9.451, 5.445, 9.97], [0.071, 2.704, 6.592], [8.96, 0.892, 5.616], [1.866, 3.951, 9.541], [0.46, 2.105, 12.253], [0.033, 3.648, 11.883], [3.021, 9.358, 12.416], [9.948, 10.167, 6.084], [8.339, 5.241, 7.419], [8.464, 3.611, 5.401], [7.258, 1.733, 8.895], [7.438, 9.549, 11.714], [1.767, 8.381, 12.608], [2.797, 10.246, 11.082], [4.161, 2.634, 6.585], [5.199, 0.071, 7.734], [8.218, 5.172, 5.8], [0.951, 0.298, 6.081], [2.693, 2.35, 5.914], [10.4, 7.28, 5.801], [2.547, 5.174, 7.344], [3.906, 0.121, 8.713], [10.058, 8.796, 9.89], [8.208, 7.57, 8.701], [5.4, 6.366, 7.267], [3.919, 6.022, 5.217], [6.625, 0.3, 8.442], [1.715, 1.569, 8.243], [4.492, 2.687, 13.155], [4.995, 1.237, 6.608], [9.597, 8.398, 8.432], [3.162, 4.442, 8.672], [3.12, 7.67, 7.145], [1.366, 6.71, 5.399], [5.907, 4.294, 9.994], [5.007, 4.83, 16.004], [1.676, 9.87, 21.779], [1.677, 6.372, 21.783], [1.908, 6.269, 14.168], [6.516, 6.332, 16.321], [1.674, 2.87, 21.779], [1.752, 0.581, 17.551], [0.206, 6.489, 18.099], [0.569, 3.049, 16.076], [2.915, 6.748, 17.138], [7.453, 1.585, 16.859], [5.228, 6.386, 18.131], [3.31, 2.085, 10.4], [4.081, 4.623, 19.77], [5.575, 8.202, 16.11], [9.331, 4.628, 19.768], [2.827, 8.121, 21.355], [5.091, 3.154, 17.993], [0.178, 9.907, 18.209], [9.334, 8.12, 19.77], [5.398, 0.563, 10.903], [2.823, 1.121, 21.352], [6.602, 1.123, 19.966], [1.196, 6.362, 16.107], [0.241, 9.87, 20.25], [5.492, 6.372, 20.254], [4.213, 8.285, 17.656], [9.466, 8.053, 17.638], [9.328, 1.127, 19.767], [1.356, 4.623, 19.965], [9.367, 9.874, 21.718], [9.365, 2.875, 21.719], [7.578, 6.45, 14.652], [9.369, 6.372, 21.725], [6.742, 3.602, 14.167], [3.296, 10.213, 13.743], [9.153, 0.939, 17.675], [3.809, 4.86, 17.624], [6.606, 4.624, 19.964], [0.058, 2.668, 18.014], [7.602, 4.41, 16.473], [2.784, 9.587, 17.079], [4.077, 1.122, 19.769], [6.928, 6.372, 21.782], [4.118, 9.873, 21.727], [5.192, 1.282, 15.494], [6.107, 3.027, 16.297], [8.073, 1.123, 21.351], [8.166, 9.703, 17.505], [4.118, 6.37, 21.723], [8.077, 8.121, 21.353], [1.361, 8.122, 19.963], [2.824, 4.62, 21.353], [6.925, 2.874, 21.78], [6.608, 8.121, 19.965], [5.488, 2.873, 20.253], [6.927, 9.871, 21.78], [6.518, 10.171, 16.27], [2.404, 1.896, 16.108], [5.489, 9.871, 20.254], [7.964, 6.817, 17.54], [5.416, 9.834, 18.134], [0.238, 2.873, 20.25], [0.134, 0.906, 16.288], [8.075, 4.623, 21.353], [1.352, 1.122, 19.963], [8.604, 4.579, 14.602], [0.24, 6.373, 20.254], [2.059, 4.405, 16.688], [3.416, 1.514, 14.402], [4.083, 8.128, 19.772], [4.115, 2.872, 21.722], [6.899, 5.66, 12.537], [8.962, 5.107, 17.902], [8.377, 8.41, 10.671], [3.162, 6.362, 11.654], [8.707, 8.212, 14.659], [10.324, 7.85, 15.847], [6.261, 8.412, 12.612], [10.302, 10.362, 10.94], [3.136, 3.359, 12.017], [8.781, 0.858, 14.02], [7.668, 9.801, 14.806], [10.234, 4.971, 15.771]]}, "structure_after_r2SCAN": {"cell_angstrom": [10.5, 10.5, 27.0], "elements": "O Si O Si O O O Si Si Si Si O O O O O O O Si O O O O O O O O Si Si O O O Si Si Si Si O O O O O Si O Si Si O O Si O O O Si Si Si O O Si O O O O O O O O O O Si Si O O Si O O O O Hf O Hf O Hf O O O O O O O Hf O O O O Hf O Hf Hf Hf Hf Hf O O O O O O O O Hf Hf O O O O O O O O Hf Hf O O Hf O Hf O O Hf O Hf O Hf O O Hf O Hf O Hf Hf O Hf O O Li Li Li O Li O Li Li Li Li O O", "tags": "111000110111011110001100110111010010110011110001111000000001000001000001122112111111121221121221221122221211112111222112122222222112112122121122111111111111", "positions_angstrom": [[8.736, 5.615, 12.489], [3.922, 0.603, 10.264], [6.147, 2.899, 9.188], [8.991, 2.382, 6.32], [5.299, 9.043, 7.219], [9.316, 6.219, 5.234], [1.708, 2.581, 13.029], [6.953, 0.597, 11.452], [4.609, 7.704, 7.802], [1.892, 6.8, 12.539], [5.969, 3.076, 12.792], [0.735, 1.714, 10.62], [9.418, 9.768, 7.582], [9.982, 0.984, 12.658], [6.959, 5.406, 9.49], [4.352, 8.675, 12.108], [4.38, 4.932, 9.642], [3.86, 3.095, 8.108], [1.38, 1.75, 6.679], [6.755, 5.609, 5.227], [9.414, 3.324, 14.495], [4.418, 7.721, 9.442], [10.026, 8.776, 5.233], [5.055, 3.831, 5.968], [6.08, 4.068, 11.506], [7.912, 1.342, 10.313], [8.08, 2.36, 7.674], [4.53, 7.366, 11.071], [9.902, 5.189, 11.45], [0.739, 6.05, 11.704], [10.437, 7.407, 7.432], [6.847, 1.721, 12.654], [5.292, 5.45, 5.9], [2.692, 6.386, 6.251], [1.831, 2.32, 9.649], [8.342, 5.941, 8.86], [6.002, 6.981, 11.433], [9.499, 5.488, 9.886], [0.071, 2.704, 6.592], [8.96, 0.892, 5.616], [1.872, 3.962, 9.554], [0.328, 2.215, 12.172], [-0.344, 3.633, 11.733], [2.955, 9.457, 12.385], [9.948, 10.167, 6.084], [8.339, 5.241, 7.419], [8.464, 3.611, 5.401], [7.249, 1.738, 8.894], [7.448, 9.652, 11.817], [1.724, 8.429, 12.482], [2.762, 10.262, 11.001], [4.161, 2.634, 6.585], [5.199, 0.071, 7.734], [8.218, 5.172, 5.8], [0.951, 0.298, 6.081], [2.693, 2.35, 5.914], [10.4, 7.28, 5.801], [2.547, 5.174, 7.344], [3.906, 0.121, 8.713], [10.013, 8.798, 9.906], [8.208, 7.57, 8.701], [5.4, 6.366, 7.267], [3.919, 6.022, 5.217], [6.625, 0.3, 8.442], [1.715, 1.569, 8.243], [4.375, 2.868, 12.993], [4.995, 1.237, 6.608], [9.597, 8.398, 8.432], [3.162, 4.442, 8.672], [3.12, 7.67, 7.145], [1.366, 6.71, 5.399], [5.892, 4.319, 9.913], [4.771, 5.353, 15.721], [1.404, 10.485, 21.495], [1.405, 6.987, 21.5], [1.802, 6.422, 14.094], [6.258, 6.891, 15.989], [1.402, 3.484, 21.496], [1.572, 1.171, 17.352], [-0.054, 7.111, 17.837], [0.427, 3.588, 15.823], [2.675, 7.327, 16.897], [7.272, 2.177, 16.586], [5.012, 6.98, 17.833], [3.295, 2.106, 10.385], [3.809, 5.237, 19.486], [5.331, 8.773, 15.813], [9.059, 5.243, 19.485], [2.555, 8.736, 21.071], [4.841, 3.723, 17.76], [-0.024, 10.505, 17.924], [9.062, 8.735, 19.486], [5.38, 0.592, 10.914], [2.552, 1.735, 21.068], [6.33, 1.738, 19.683], [0.951, 6.878, 15.937], [-0.031, 10.485, 19.966], [5.22, 6.987, 19.97], [3.987, 8.854, 17.363], [9.236, 8.688, 17.318], [9.056, 1.742, 19.483], [1.084, 5.237, 19.681], [9.095, 10.489, 21.434], [9.093, 3.49, 21.436], [7.232, 6.89, 14.26], [9.097, 6.987, 21.442], [6.598, 3.921, 14.012], [3.103, 10.431, 13.652], [8.962, 1.555, 17.409], [3.6, 5.441, 17.362], [6.334, 5.238, 19.68], [-0.159, 3.246, 17.752], [7.331, 4.979, 16.265], [2.583, 10.2, 16.796], [3.805, 1.736, 19.486], [6.656, 6.986, 21.499], [3.846, 10.488, 21.444], [5.004, 1.729, 15.327], [5.865, 3.55, 16.082], [7.801, 1.737, 21.068], [7.943, 10.331, 17.39], [3.846, 6.984, 21.439], [7.805, 8.736, 21.07], [1.089, 8.736, 19.68], [2.552, 5.234, 21.07], [6.653, 3.489, 21.497], [6.336, 8.735, 19.682], [5.216, 3.488, 19.97], [6.655, 10.486, 21.496], [6.346, 10.696, 16.088], [2.269, 2.446, 15.9], [5.217, 10.486, 19.971], [7.749, 7.46, 17.118], [5.175, 10.403, 17.862], [-0.034, 3.487, 19.967], [-0.026, 1.497, 16.031], [7.803, 5.237, 21.069], [1.08, 1.736, 19.679], [8.411, 5.041, 14.465], [-0.032, 6.988, 19.97], [1.828, 4.947, 16.562], [3.233, 1.771, 14.255], [3.811, 8.742, 19.489], [3.843, 3.486, 21.438], [6.848, 5.831, 12.384], [8.748, 5.725, 17.586], [8.214, 8.455, 10.627], [3.274, 6.435, 11.679], [8.662, 8.796, 14.266], [10.154, 8.394, 15.555], [6.313, 8.41, 12.756], [10.285, 10.332, 10.993], [3.061, 3.587, 11.843], [8.715, 1.24, 13.969], [7.598, 10.257, 14.729], [9.967, 5.483, 15.66]]}, "run_times": ["melt and quench of 2 cells with the learned potential PET-MAD, 64 runs (156 atoms): 1,979 to 5,468 s each on 4 vCPUs (AMD EPYC, Intel Xeon).", "r²SCAN relaxation, 126 runs (156 atoms): 79 to 797 s each on 16 vCPUs (AMD EPYC, Intel Xeon).", "HSE06 single point, 4 runs (156 atoms): 360 to 636 s each on 16 vCPUs (AMD EPYC, Intel Xeon)."]}